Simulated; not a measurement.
{"formula": "CaNi5Ge3", "space_group": "P4/mbm", "property": "surface energy and work function", "of": {"face": "(0 0 1)", "termination": "half a plane of Ca, with Ge at 1.31 Å beneath it as cut"}, "method": {"name": "r²SCAN on a slab", "program": "dft", "known_error": "In our r²SCAN tests, work functions were 0.2 eV too low on average and up to 0.7 (37 faces of 16 crystals), and five elements' mean surface energies within 21% of measurement; compounds' are untested."}, "notes": ["The slab has no spin, so any moment that Ni would take up at the face is left out.", "The surface stress is rough: in our test on one face of a metal, it went from 0.8 to 1.9 N/m with the mesh and the thickness.", "The cut leaves half of one plane on each side, and a face that ends in a whole plane can have very different values.", "The slab is bare and stoichiometric. A learned potential (PET-OMat) chose its cut and starting positions, from which r²SCAN relaxed it. A reconstruction may have been missed, and no other thickness was tried."], "values": {"surface_energy_J_per_m2": 1.25, "work_function_eV": 2.52, "tensile_surface_stress_averaged_over_directions_N_per_m": 0.9, "outer_atoms_move_out_from_slab_middle_A": {"Ca": -0.29}}, "structure": {"cell": {"a": 8.046, "c": 7.77}, "sites": [["Ca", "4g", 0.2485, 0.7485, 0], ["Ni", "2b", 0, 0, 0.5], ["Ni", "2c", 0, 0.5, 0.5], ["Ni", "16l", 0.0253, 0.2462, 0.3234], ["Ge", "4e", 0, 0, 0.1651], ["Ge", "4f", 0, 0.5, 0.1712], ["Ge", "4h", 0.2261, 0.7261, 0.5]], "relaxed_in": "r²SCAN", "starting_structure": "a calculated one from the Materials Cloud three-dimensional crystals database, as copied in the data set Massive Atomic Diversity", "slab": {"atoms": 72, "thickness_A": 15.5, "surface_cell": {"a": 8.05, "b": 8.05, "gamma": 90.0}}}, "ground_state": {"method": "r²SCAN", "program": "dft", "energy_above_hull_meV_per_atom": 0, "magnetic_order": "none"}, "notes_on_the_results": {"notes": ["The cut breaks 24.7 Ca–Ge (3.12 to 3.16 Å), 24.7 Ca–Ni (3.10 to 3.34 Å) and 6.2 Ge–Ge (2.57 to 2.66 Å) bonds per nm², for the two new faces together.", "Another cut of this face gives 1.2 J/m², as the mean of its two sides."]}, "run_times": {"this_property": ["The learned potential PET-OMat, first guess at the structure, which DFT may not use (36 atoms): 11 s on 4 vCPUs (Intel Xeon).", "The learned potential PET-OMat, screening and relaxations of candidate slabs, 3 runs (at most 112 atoms): from 85 s (1 face) to 4.2 min (8 faces) on 16 vCPUs (AMD EPYC), summing to 7.6 min.", "r²SCAN relaxation in a fixed cell, 5 runs (72 atoms, cell with vacuum): from 59 s (25 k-points, 4 steps) to 7.7 min (20 k-points, 5 steps) on 16 vCPUs, summing to 16 min.", "r²SCAN single point, 8 runs: from 48 s (36 atoms, 441 k-points) to 5.4 min (72 atoms, 35 k-points, cell with vacuum) on 16 vCPUs, summing to 19 min.", "Together these used 11 vCPU-hours.", "These runs were for 5 cuts of its faces together."]}}